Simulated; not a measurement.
{"formula": "Ag2HgSnTe3S", "space_group": "Cm", "property": "point defect", "of": {"defect": "S vacancy"}, "method": {"name": "HSE06 supercell at one k-point, with the atoms held where r²SCAN+rVV10 left them after a search in PBEsol, and corrected for its size", "program": "VASP 6.6.1, with our DFT code for the band gap and the permittivities, and pydefect 0.10.1 for the correction", "known_error": "Seven anion vacancies' levels were 0.5 eV from measured ones on average."}, "notes": ["The remaining notes are on the crystal's structure and ground state.", "The ground state's two gaps alone don't show whether spin–orbit coupling has inverted the bands.", "r²SCAN+rVV10 puts Cu's and Ag's filled d levels too high, so such a compound's gap is typically 0.6 to 1.1 eV too narrow, and can close."], "caution": "Some of these results are doubtful; see the notes after them.", "values": {"host_band_gap_eV": 0.55, "stable_charges": [0], "further_charges_may_be_stable": true, "transition_levels": []}, "structure": {"cell": {"a": 8.739, "b": 8.94, "c": 7.628, "beta": 124.69}, "sites": [["Ag", "4b", 0, 0.219, 0], ["Hg", "2a", 0.5279, 0, 0.4713], ["Sn", "2a", 0.0243, 0, 0.4622], ["Te", "2a", 0.6351, 0, 0.1879], ["Te", "4b", 0.1214, 0.2446, 0.7298], ["S", "2a", 0.1451, 0, 0.2423]], "relaxed_in": "r²SCAN+rVV10", "starting_structure": "a calculated one from the Open Quantum Materials Database"}, "ground_state": {"method": "r²SCAN+rVV10", "program": "our DFT code", "energy_above_hull_meV_per_atom": 46, "magnetic_order": "none"}, "notes_on_the_results": {"notes": ["Charges from +2 to 0 were calculated, in a supercell of 48 atoms whose images lie 11.8 Å apart. There, at one mean-value k-point, away from Γ, VASP relaxed six defect structures with PBEsol, and then, with r²SCAN+rVV10, the best at each charge that the defect held. A relaxation stops, often at its first step in the second functional, once it is predicted to gain under 4 meV more in the first or 8 meV in the second, and that gain is counted. One that runs out of steps may have up to 50 meV left. The size correction (after Kumagai and Oba) uses a static permittivity of 12.9 to 16.4 by axis, from our DFT code's perturbation theory with r²SCAN. That functional gives this crystal a direct gap of only 0.28 eV, so the permittivity is a rough one, from a coarse k-mesh that avoids the points of high symmetry.", "VASP then ran HSE06 on one of the defect's structures and on the perfect cell, with the atoms held. Those are the states that were stable in r²SCAN or might become so, and the hybrid hasn't tested any other charge. The valence-band top is the perfect cell's highest level, moved by r²SCAN's step from its k-point to the true top, and the gap of 0.6 eV is HSE06's by our DFT code. These values leave out spin–orbit coupling, which narrows the ground state's gap by 0.10 eV.", "The defect is neutral at every Fermi level, with no level found in the gap. No positive state was found to be stable in the gap. No negative state was found to be stable in the gap.", "Counting from the valence-band top, the study from r²SCAN+rVV10's energies, in the same gap, has no level in the gap.", "At a charge of 0, its nearest Sn (at first 2.44 Å away) moves about 0.6 Å inwards, its 2 nearest Ag (at first 2.49 Å away) move about 0.85 Å outwards, and its nearest Hg (at first 2.75 Å away) moves about 0.7 Å outwards.", "No run was made at a negative charge, since the search stops where PBEsol shows no level of the defect's own for more electrons, so such a state isn't ruled out."]}, "run_times": {"this_property": ["Our DFT code, r²SCAN single point, 2 runs (8 atoms): 10 s (36 k-points) and 34 s (144 k-points) on 4 vCPUs (Intel Xeon).", "Our DFT code, r²SCAN single point with band energies (8 atoms, 100 k-points, bands at 147 k-points): 38 s on 16 vCPUs (Intel Xeon).", "Our DFT code, r²SCAN single point with band energies, 3 runs (8 atoms, 100 k-points): from 17 s (bands at 15 k-points) to 20 s (bands at 20 k-points) on 4 vCPUs, summing to 56 s.", "Our DFT code, HSE06 single point with band energies, 2 runs (8 atoms, 75 k-points): 3.3 min (bands at 5 k-points) and 3.8 min (bands at 4 k-points) on 16 vCPUs (AMD EPYC).", "Our DFT code, HSE06 single point (8 atoms, 75 k-points): 2.4 min on 16 vCPUs (AMD EPYC).", "Our DFT code, r²SCAN single point with band energies (8 atoms, 75 k-points, bands at 4 k-points): 21 s on 4 vCPUs (AMD EPYC).", "Our DFT code, r²SCAN DFPT permittivity and Born charges with their ground state (8 atoms, 32 k-points): 2.2 min on 16 vCPUs (AMD EPYC).", "Our DFT code, r²SCAN DFPT Γ-point phonons with their ground state (8 atoms, 32 k-points): 12 min on 16 vCPUs (AMD EPYC).", "pydefect, finite-size charge corrections, 3 runs: 3 s each on 4 vCPUs (AMD EPYC), summing to 9 s.", "Its runs, timed or not, include those on the perfect crystal, and the semilocal search for the defect's structures."]}}